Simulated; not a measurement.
{"formula": "Li2SrRu2O7", "space_group": "I4/mmm", "property": "relaxed structure and formation energy", "method": {"name": "r²SCAN", "program": "dft", "known_error": "On oxides and halides in our tests, it missed measured formation enthalpies by 0.07 eV per atom and volumes by 1% on average. Its competing phases and elements may have used any of our builds. Put on one zero, their energies agreed within 0.13 meV per atom in nine of ten, but about one magnetic run in fifty ended in another state."}, "notes": ["A learned potential took the relaxation's first steps, and DFT finished it. No distortion of lower symmetry was looked for, except any that an order of spins or orbitals brings, so the crystal may be unstable against one.", "The hull is built from a list of measured and predicted phases of these elements, in the same method. Most of those were relaxed by a learned potential and then loosely by DFT, which in a few left the potential's cell as it was.", "In our tests the cohesive energies of 22 transition metals missed by 0.4 eV per atom on average, and a compound carries its elements' errors in proportion.", "A label such as O1 counts that element's sites, in the structure's order.", "The formation energy is relative to bcc Li, fcc Sr (ferromagnetic in r²SCAN, unlike the real metal; the moments lower that metal by about 8 meV per Sr atom), hcp Ru and O₂ molecules.", "Our list of phases has no other structure of this formula, so none was compared.", "Its gap is called direct or indirect in the zone of the magnetic cell, which is twice as large as the crystal's primitive cell and folds its bands.", "The calculation leaves out spin–orbit coupling, which is strong on Ru, and can change or remove the moments, and with them the order and any gap.", "r²SCAN can choose the wrong magnetic order, or give one to a crystal that really has none."], "caution": "Some of these results are doubtful; see the notes after them.", "values": {"formation_energy_eV_per_atom": -1.778, "energy_above_hull_meV_per_atom": 44, "cohesive_energy_eV_per_atom": 4.9, "band_gap_eV": 0.65, "gap_is_direct": false, "least_direct_gap_eV": 0.68, "density_g_per_cm3": 5.28, "volume_Å3_per_atom": 10.88, "magnetic_order": "antiferromagnetic", "kind_of_order_is_decided_in_this_method": true, "net_moment_μB_per_formula_unit": 0.0, "dimensions_of_bonding": 3, "is_polar": false, "nearest_neighbours_Å": {"Ru–O": 1.85, "Li–O": 1.99, "Sr–O": 2.72}, "neighbours": {"Li": "6 O (4 at 1.99 and 2 at 2.47 Å)", "Sr": "12 O (8 at 2.72 and 4 at 2.73 Å) [SrO₁₂ cuboctahedron]", "Ru": "6 O (1 at 1.85, 4 at 1.93 and 1 at 2.04 Å) [RuO₆ octahedron, uneven bonds, angles 86 to 94°]", "O1": "2 Ru at 2.04 Å (180° apart) and 4 Sr at 2.73 Å", "O2": "1 Ru at 1.85 Å and 4 Li at 1.99 Å", "O3": "2 Ru at 1.93 Å (173° apart), 1 Li at 2.47 Å and 2 Sr at 2.72 Å"}, "shortest_distances_of_other_pairs_Å": {"Li–Li": 2.73, "Li–Ru": 3.04, "Sr–Ru": 3.4, "Sr–Sr": 3.86, "Ru–Ru": 3.86}, "lowest_mixture_of_other_formulas": [{"formula": "Li3RuO4", "space_group": "P2/c", "share_of_atoms": 0.444, "formation_energy_eV_per_atom": -1.808, "structure_is_from": "the Materials Project"}, {"formula": "SrRu2O6", "space_group": "P-31m", "share_of_atoms": 0.333, "formation_energy_eV_per_atom": -1.666, "structure_is_from": "the Materials Project"}, {"formula": "Sr5Ru4O15", "space_group": "P-3c1", "share_of_atoms": 0.222, "formation_energy_eV_per_atom": -2.084, "structure_is_by_analogy": true}], "energy_above_that_mixture_meV_per_atom": 44}, "structure": {"cell": {"a": 3.859, "c": 17.539}, "sites": [["Li", "4d", 0, 0.5, 0.25], ["Sr", "2a", 0, 0, 0], ["Ru", "4e", 0, 0, 0.384], ["O", "2b", 0, 0, 0.5], ["O", "4e", 0, 0, 0.2786], ["O", "8g", 0, 0.5, 0.109]], "relaxed_in": "r²SCAN", "before_relaxation": {"source": "a calculated one from the Open Quantum Materials Database", "space_group": "I4/mmm", "cell": {"a": 3.862, "c": 17.477}, "sites": [["Li", "4d", 0, 0.5, 0.25], ["Sr", "2a", 0, 0, 0], ["Ru", "4e", 0, 0, 0.3834], ["O", "2b", 0, 0, 0.5], ["O", "4e", 0, 0, 0.2755], ["O", "8g", 0, 0.5, 0.1103]]}}, "notes_on_the_results": {"notes": ["Through its 6 O, Li shares edges with 4 Li and 4 Ru, and corners with 4 Li (Li–O–Li 151°) and 4 Sr. Through its 12 O, Sr shares faces with 4 Sr and 8 Ru, and corners with 8 Li and 4 Sr. Through its 6 O, Ru shares faces with 4 Sr, edges with 4 Li, and corners with 5 Ru (Ru–O–Ru 173 to 180°).", "Without a U, the gap in r²SCAN of a compound with moments on an open d shell can be several times too narrow."]}, "run_times": {"relaxation_and_ground_state": ["The learned potential PET-MAD, first guess at the structure, which DFT may not use (12 atoms): 14 s on 4 vCPUs (AMD EPYC).", "r²SCAN single point, 7 runs: from 10 s (12 atoms, 72 k-points, spin-polarised) to 22 s (24 atoms, 100 k-points, spin-polarised, light settings) on 4 vCPUs (Intel Xeon), summing to 99 s.", "r²SCAN single point, 7 runs (spin-polarised): from 5 s (24 atoms, 100 k-points, light settings) to 14 s (24 atoms, 200 k-points) on 16 vCPUs, summing to 74 s.", "r²SCAN relaxation, 4 runs: from 9 s (12 atoms, 400 k-points, 7 steps) to 15 s (24 atoms, 64 k-points, spin-polarised, 7 steps) on 16 vCPUs, summing to 51 s.", "r²SCAN single point with band energies, 2 runs (24 atoms, 200 k-points, spin-polarised): 9 s (bands at 11 k-points) and 31 s (bands at 100 k-points) on 16 vCPUs.", "Together these used 52 vCPU-minutes."]}}